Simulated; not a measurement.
{"formula": "BaFe4Ti2O11", "space_group": "C2/c", "property": "band gap", "method": {"name": "HSE06, without phonons or spin–orbit coupling", "program": "dft", "known_error": "In our tests on 44 magnetic insulators of 3d metals, HSE06 missed the measured gap, mostly an edge of absorption, by 0.7 eV on average, and was usually too wide."}, "notes": ["The least direct gap is taken within one spin.", "Excitations within a partly filled d shell can absorb light far below this gap.", "Coordinates of k are in the reciprocal axes of the conventional cell.", "The remaining notes are on the crystal's structure and ground state.", "r²SCAN+U can choose the wrong magnetic order, or give one to a crystal that really has none."], "values": {"band_gap_eV": 2.96, "gap_type": "between opposite spins", "valence_top_at": "zone-boundary point k = (0.5, 0.5, −0.5)", "conduction_bottom_at": "Γ", "least_direct_gap_eV": 3.04, "least_direct_gap_at": "Γ", "sizes_of_the_largest_moments_within_atomic_spheres_μB": {"Fe": 3.98, "O": 0.18}}, "structure": {"cell": {"a": 5.91, "b": 10.23, "c": 13.242, "beta": 90.33}, "sites": [["Ba", "4e", 0, 0.8341, 0.25], ["Fe", "4a", 0, 0, 0], ["Fe", "4c", 0.25, 0.25, 0], ["Fe", "8f", 0.0055, 0.4987, 0.1401], ["Ti", "4d", 0.25, 0.25, 0.5], ["Ti", "4e", 0, 0.1674, 0.25], ["O", "4e", 0, 0.3467, 0.25], ["O", "8f", 0.0081, 0.1698, 0.4117], ["O", "8f", 0.0064, 0.3257, 0.5798], ["O", "8f", 0.2332, 0.4221, 0.7513], ["O", "8f", 0.241, 0.086, 0.9205], ["O", "8f", 0.2422, 0.0897, 0.5795]], "relaxed_in": "r²SCAN+U (U = 2.5 eV on Fe and 1.4 eV on Ti)", "starting_structure": "a calculated one from the Materials Project"}, "ground_state": {"method": "r²SCAN+U", "program": "dft", "energy_above_hull_meV_per_atom": 34, "band_gap_eV": 2.02, "magnetic_order": "ferrimagnetic"}, "notes_on_the_results": {"notes": ["The valence top is in the spin of the positive moments, and the conduction bottom in the other.", "The remaining notes are on the crystal's structure and ground state.", "Its opposed Fe moments are equal, as in an antiferromagnet, and it counts as ferrimagnetic only because no symmetry relates their sites."]}, "run_times": {"this_property": ["HSE06 single point with band energies (36 atoms, 24 k-points, bands at 3 k-points, spin-polarised): 54 s on 32 vCPUs (AMD EPYC)."]}}